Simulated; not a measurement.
{"material": "amorphous SiO₂/largely crystalline HfO₂ with an oxide layer of 75% Sn and 25% Ce", "family": "dipole layers between amorphous silica and largely crystalline hafnia", "design": {"dopant": "Sn", "codopant": "Ce", "share": 25}, "added_cations_1e14_per_cm2": {"Ce": 1.81, "Sn": 5.44}, "method": "Learned potentials made this structure. NEP89 quenched the two films, and PET-MAD relaxed them, and then, with every mass set to 25 u, melted the middle of the stack at 5000 K, held it at 3200 K for 4.5 ps, cooled it to 1400 K in 9 ps and then to 100 K, and relaxed it. r²SCAN at 500 eV (PAW, Γ point, dipole correction) then relaxed it for up to 12 steps, towards 0.12 eV/Å. Atoms tagged 0 stayed where the potentials put them, and those tagged 2 moved as one body. The undoped stacks' and crystalline oxides' values were calculated beforehand in the DFT code, with the same PAW files. A threshold shift is the vacuum step of a blank, which is the same stack with a layer of HfO₂, less this stack's.", "check_against_measurements": "This method missed its check: for six elements, differences between mean shifts were 0.32 V off, where 0.25 was allowed and predicting no change gives 0.44. That supports a large change's direction, and not its size. The other quantities are unchecked. No measured shift was compared for Ce. No measured shift was compared for Sn.", "limits": "There is no silicon channel, gate metal or fixed charge, and the layer was put at the interface by hand. The potentials have no explicit long-range electrostatics. PET-MAD's energies favour large dipoles more than r²SCAN's do, so it probably exaggerates differences between layers. The slab's free faces can set its gap. The melt's height is fixed by an assumed volume for each oxide, which the added thickness mostly repeats.", "note": "This is one small glass. Its step scatters from glass to glass by 0.6 to 1.2 V, depending on the layer, so only the mean of many is a prediction. A state's shares are as the DFT code divides it among the atoms, and another division would give other shares.", "zero_of_the_shifts": "The blank only adds HfO₂ to HfO₂, which should shift nothing, yet its vacuum step lies 0.26 ± 0.05 V from that of the stack with no layer, for an unknown cause. So the zero of these shifts is unsure by about that much, and those from the blank were mostly more negative than the measured ones. This layer's mean shift is negative from the blank and positive from the stack with no layer, so the calculation doesn't show which way it moves a threshold.", "threshold_shift_of_all_cells_V": {"mean": -0.17, "standard_error": 0.061, "cells": 120, "mean_from_the_stack_with_no_layer": 0.108}, "r2SCAN": {"vacuum_step_hafnia_less_silica_eV": -1.516, "slab_gap_eV": 1.564, "highest_filled_state_shares": {"O": 0.95, "Si": 0.0, "Hf": 0.02, "Ce": 0.02, "Sn": 0.01}, "lowest_empty_state_shares": {"O": 0.03, "Si": 0.0, "Hf": 0.0, "Ce": 0.96, "Sn": 0.0}, "threshold_shift_V": 0.088, "largest_force_left_eV_per_angstrom": 0.076, "dopants": {"Ce": {"effective_coordination_number": 4.75, "oxygen_bond_angstrom": 2.247, "share_of_its_oxygens_on_Si": 0.42, "share_of_its_oxygens_on_Hf": 0.5}, "Sn": {"effective_coordination_number": 5.29, "oxygen_bond_angstrom": 2.045, "share_of_its_oxygens_on_Si": 0.28, "share_of_its_oxygens_on_Hf": 0.72}}, "Si_O_Si_bridges": 42, "oxygens_on_one_Si": 12, "O_O_bonds": 0}, "structure_from_the_learned_potentials": {"cell_angstrom": [10.5, 10.5, 29.0], "elements": "O Si Si Si O O O Si O O O Si Si O Si O Si Si Si O Si O O Si O O O Si Si O O O O O Si O O Si O O Si O O O O Si O O Si O O O O Si O Si O O O Si Si O O Si O O O O O O O O O O O O O O O Hf O O O Hf O O O Hf O O Hf O Hf O O O O Hf O O O Hf O O Hf O O Hf Hf Hf O O O Hf O Hf O O O O O Hf Hf Hf Hf O O O Hf Hf O O Hf O O O Hf Hf Hf O Hf O O O Ce O O Sn O O O Sn O Sn O Ce O O O Sn O Sn Sn O O O O O", "tags": "001111000001101110010001101001100011101001111100110101001111100011011110122121111112121212212111211222211221211221212212121221111222122211212221111111111111111111111111", "positions_angstrom": [[3.377, 3.662, 5.74], [4.443, 4.417, 6.724], [7.271, 6.67, 8.854], [4.182, 1.914, 11.491], [9.24, 6.107, 11.82], [1.576, 6.982, 11.799], [4.053, 10.207, 8.188], [3.452, 9.07, 7.186], [10.32, 10.194, 5.553], [0.429, 7.787, 6.836], [9.6, 4.135, 7.051], [2.5, 9.313, 15.752], [4.19, 9.925, 9.829], [0.727, 4.237, 5.096], [5.686, 7.872, 13.006], [3.597, 0.791, 10.463], [10.443, 7.214, 12.246], [1.226, 7.245, 8.185], [0.24, 4.218, 8.17], [4.248, 7.233, 12.479], [5.361, 7.169, 6.668], [0.87, 9.965, 8.008], [9.397, 2.346, 5.062], [9.586, 8.613, 9.908], [0.74, 1.373, 9.792], [4.699, 8.564, 6.281], [7.979, 0.24, 11.757], [9.644, 3.925, 5.464], [10.428, 0.563, 8.683], [1.028, 1.216, 16.174], [9.319, 10.136, 9.404], [4.219, 6.012, 6.601], [7.773, 5.666, 7.696], [6.551, 6.678, 5.676], [0.702, 2.82, 10.523], [4.531, 3.333, 10.768], [10.181, 3.72, 9.598], [0.819, 9.331, 6.508], [2.998, 9.828, 17.251], [2.749, 7.837, 8.023], [1.814, 3.294, 5.942], [9.846, 8.55, 11.508], [2.972, 0.001, 14.676], [2.989, 7.817, 15.385], [8.391, 6.705, 16.338], [3.142, 7.162, 11.238], [6.019, 4.172, 6.331], [0.948, 5.666, 8.281], [6.417, 10.437, 11.659], [5.777, 9.843, 10.276], [9.992, 1.498, 7.43], [10.412, 7.308, 13.829], [1.41, 1.772, 5.532], [3.56, 4.242, 9.821], [2.364, 9.515, 6.057], [7.235, 5.285, 6.186], [2.094, 4.282, 17.254], [2.116, 3.592, 10.26], [0.463, 7.888, 9.439], [6.872, 3.863, 13.551], [7.591, 6.112, 11.694], [4.112, 3.984, 8.248], [5.928, 7.349, 8.196], [10.37, 1.303, 5.848], [7.078, 5.771, 10.184], [0.228, 2.541, 12.047], [1.483, 3.366, 7.54], [5.562, 2.98, 13.987], [3.422, 8.594, 10.447], [6.671, 5.23, 12.701], [3.495, 5.836, 10.291], [8.346, 4.826, 5.07], [8.616, 9.351, 20.216], [3.343, 5.428, 22.12], [10.342, 0.177, 22.117], [8.858, 1.833, 20.23], [6.842, 7.956, 21.93], [3.216, 6.669, 18.327], [1.591, 1.517, 20.25], [3.287, 8.03, 19.834], [5.163, 6.859, 20.225], [8.542, 1.399, 17.146], [1.747, 9.377, 19.639], [10.343, 3.954, 23.506], [10.319, 7.239, 18.191], [8.591, 2.66, 23.877], [6.854, 10.071, 18.581], [1.593, 1.291, 22.4], [8.683, 9.105, 15.783], [5.092, 7.913, 23.885], [3.343, 3.953, 23.502], [4.949, 1.35, 20.08], [5.094, 1.29, 22.4], [9.575, 2.456, 15.026], [0.819, 9.235, 15.833], [10.012, 4.903, 19.308], [3.341, 2.702, 21.916], [7.584, 3.188, 16.594], [6.959, 4.593, 18.01], [1.596, 5.101, 23.936], [3.343, 0.175, 22.114], [8.593, 6.546, 22.417], [1.592, 2.66, 23.87], [6.964, 7.586, 12.033], [0.492, 3.261, 16.34], [8.593, 10.357, 23.934], [10.344, 5.43, 22.124], [6.751, 8.357, 19.847], [10.342, 9.21, 23.512], [9.633, 0.43, 15.667], [0.373, 2.274, 18.188], [5.093, 2.659, 23.872], [10.335, 2.706, 21.918], [8.553, 5.835, 18.226], [5.093, 5.1, 23.935], [10.415, 8.43, 19.802], [10.334, 7.957, 21.931], [8.59, 7.914, 23.892], [7.727, 0.833, 14.495], [6.841, 2.704, 21.917], [8.272, 6.836, 20.038], [8.592, 1.293, 22.402], [4.964, 0.402, 18.125], [5.095, 6.542, 22.413], [6.844, 3.952, 23.505], [4.622, 4.218, 19.433], [4.768, 9.243, 19.393], [9.303, 4.214, 17.042], [1.568, 0.554, 18.288], [3.343, 9.209, 23.509], [6.845, 5.429, 22.122], [1.594, 10.356, 23.93], [0.082, 3.1, 19.948], [5.092, 10.355, 23.931], [1.59, 7.914, 23.884], [8.595, 5.102, 23.938], [1.361, 5.668, 18.54], [3.47, 2.775, 19.823], [6.843, 9.208, 23.511], [3.292, 1.658, 18.138], [1.593, 6.543, 22.414], [6.844, 0.175, 22.117], [3.34, 7.953, 21.928], [1.466, 6.9, 20.288], [2.946, 5.629, 15.518], [5.737, 9.536, 12.921], [6.529, 7.307, 17.995], [9.015, 1.594, 12.914], [7.894, 3.113, 12.549], [5.638, 9.745, 16.238], [1.786, 3.412, 14.737], [8.556, 0.461, 18.911], [4.71, 5.401, 16.427], [1.74, 1.547, 13.992], [8.341, 7.798, 9.277], [5.569, 0.944, 14.7], [5.617, 1.321, 12.008], [10.218, 10.039, 18.292], [0.023, 0.443, 13.703], [10.153, 7.567, 15.769], [1.835, 4.155, 19.901], [6.895, 8.163, 16.108], [5.174, 5.693, 18.356], [5.866, 1.858, 16.797], [5.967, 7.432, 14.527], [3.197, 1.985, 12.747], [0.894, 6.074, 16.247], [7.451, 4.253, 15.0]]}, "structure_after_r2SCAN": {"cell_angstrom": [10.5, 10.5, 29.0], "elements": "O Si Si Si O O O Si O O O Si Si O Si O Si Si Si O Si O O Si O O O Si Si O O O O O Si O O Si O O Si O O O O Si O O Si O O O O Si O Si O O O Si Si O O Si O O O O O O O O O O O O O O O Hf O O O Hf O O O Hf O O Hf O Hf O O O O Hf O O O Hf O O Hf O O Hf Hf Hf O O O Hf O Hf O O O O O Hf Hf Hf Hf O O O Hf Hf O O Hf O O O Hf Hf Hf O Hf O O O Ce O O Sn O O O Sn O Sn O Ce O O O Sn O Sn Sn O O O O O", "tags": "001111000001101110010001101001100011101001111100110101001111100011011110122121111112121212212111211222211221211221212212121221111222122211212221111111111111111111111111", "positions_angstrom": [[3.377, 3.662, 5.74], [4.443, 4.417, 6.724], [7.286, 6.688, 8.838], [4.227, 1.991, 11.464], [9.309, 6.171, 11.807], [1.65, 7.05, 11.761], [4.053, 10.207, 8.188], [3.452, 9.07, 7.186], [10.32, 10.194, 5.553], [0.429, 7.787, 6.836], [9.6, 4.135, 7.051], [2.59, 9.491, 15.672], [4.232, 9.987, 9.814], [0.727, 4.237, 5.096], [5.759, 7.959, 12.922], [3.645, 0.856, 10.451], [10.52, 7.279, 12.21], [1.226, 7.245, 8.185], [0.24, 4.218, 8.17], [4.329, 7.292, 12.42], [5.361, 7.169, 6.668], [0.87, 9.965, 8.008], [9.397, 2.346, 5.062], [9.595, 8.632, 9.898], [0.755, 1.376, 9.787], [4.699, 8.564, 6.281], [8.037, 0.347, 11.7], [9.644, 3.925, 5.464], [10.428, 0.563, 8.683], [1.147, 1.483, 16.044], [9.312, 10.15, 9.393], [4.219, 6.012, 6.601], [7.773, 5.666, 7.696], [6.551, 6.678, 5.676], [0.764, 2.836, 10.492], [4.588, 3.409, 10.757], [10.205, 3.72, 9.606], [0.819, 9.331, 6.508], [3.076, 10.032, 17.183], [2.749, 7.837, 8.023], [1.814, 3.294, 5.942], [9.883, 8.609, 11.497], [3.046, 0.188, 14.616], [3.036, 7.978, 15.318], [8.44, 6.9, 16.16], [3.206, 7.221, 11.194], [6.019, 4.172, 6.331], [0.948, 5.666, 8.281], [6.483, 10.53, 11.596], [5.83, 9.936, 10.224], [9.992, 1.498, 7.43], [10.553, 7.377, 13.794], [1.41, 1.772, 5.532], [3.597, 4.287, 9.806], [2.364, 9.515, 6.057], [7.235, 5.285, 6.186], [2.246, 4.516, 17.136], [2.165, 3.614, 10.235], [0.464, 7.886, 9.439], [6.945, 3.952, 13.459], [7.664, 6.189, 11.656], [4.112, 3.984, 8.248], [5.928, 7.349, 8.196], [10.37, 1.303, 5.848], [7.129, 5.794, 10.173], [0.336, 2.596, 12.037], [1.483, 3.366, 7.54], [5.602, 3.122, 13.888], [3.478, 8.655, 10.423], [6.732, 5.345, 12.675], [3.528, 5.881, 10.26], [8.346, 4.826, 5.07], [8.675, 9.727, 20.028], [3.375, 5.794, 21.918], [10.374, 0.543, 21.915], [8.87, 2.2, 20.02], [6.874, 8.321, 21.728], [3.271, 6.996, 18.174], [1.606, 1.863, 20.052], [3.29, 8.41, 19.632], [5.211, 7.197, 20.037], [8.558, 1.734, 16.955], [1.717, 9.717, 19.472], [10.375, 4.32, 23.304], [10.378, 7.571, 17.941], [8.623, 3.026, 23.675], [6.892, 10.406, 18.419], [1.625, 1.656, 22.198], [8.779, 9.302, 15.66], [5.124, 8.278, 23.684], [3.375, 4.318, 23.301], [4.98, 1.704, 19.894], [5.126, 1.655, 22.198], [9.828, 2.632, 14.778], [0.914, 9.423, 15.764], [10.09, 5.25, 19.118], [3.373, 3.067, 21.715], [7.455, 3.464, 16.609], [6.972, 4.92, 17.991], [1.628, 5.466, 23.735], [3.375, 0.54, 21.912], [8.625, 6.912, 22.215], [1.624, 3.026, 23.669], [7.042, 7.677, 11.956], [0.49, 3.592, 16.17], [8.625, 10.723, 23.732], [10.376, 5.796, 21.922], [6.807, 8.706, 19.666], [10.374, 9.575, 23.311], [9.728, 0.616, 15.619], [0.399, 2.594, 17.992], [5.125, 3.025, 23.67], [10.367, 3.071, 21.717], [8.602, 6.11, 18.052], [5.125, 5.465, 23.734], [10.41, 8.723, 19.603], [10.366, 8.322, 21.729], [8.622, 8.28, 23.69], [7.803, 1.015, 14.425], [6.873, 3.069, 21.716], [8.405, 7.22, 19.852], [8.624, 1.659, 22.201], [4.979, 0.713, 18.038], [5.127, 6.907, 22.212], [6.876, 4.318, 23.303], [4.658, 4.558, 19.321], [4.836, 9.585, 19.339], [9.255, 4.421, 16.926], [1.608, 0.869, 18.11], [3.375, 9.574, 23.307], [6.877, 5.794, 21.92], [1.626, 10.721, 23.729], [0.108, 3.434, 19.747], [5.124, 10.721, 23.73], [1.622, 8.279, 23.682], [8.627, 5.467, 23.736], [1.442, 5.968, 18.36], [3.475, 3.127, 19.623], [6.875, 9.573, 23.31], [3.314, 1.954, 17.967], [1.625, 6.908, 22.212], [6.876, 0.541, 21.915], [3.372, 8.319, 21.727], [1.49, 7.246, 20.083], [3.035, 5.735, 15.363], [5.805, 9.62, 12.848], [6.595, 7.624, 17.836], [9.082, 1.689, 12.867], [7.956, 3.206, 12.45], [5.718, 9.949, 16.058], [1.899, 3.683, 14.608], [8.592, 0.809, 18.72], [4.801, 5.604, 16.341], [1.732, 1.753, 13.935], [8.356, 7.82, 9.253], [5.594, 1.083, 14.562], [5.666, 1.399, 11.977], [10.215, 10.387, 18.0], [0.092, 0.509, 13.651], [10.252, 7.754, 15.7], [1.865, 4.488, 19.738], [6.982, 8.386, 15.938], [5.2, 6.041, 18.249], [5.859, 2.096, 16.714], [6.026, 7.544, 14.449], [3.247, 2.083, 12.721], [0.882, 6.131, 16.169], [7.526, 4.325, 14.912]]}, "run_times": ["melt and quench of 2 cells with the learned potential PET-MAD, 64 runs (168 atoms): 2,030 to 7,468 s each on 4 vCPUs (AMD EPYC, Intel Xeon).", "r²SCAN relaxation, 128 runs (168 atoms): 374 to 7,427 s each on 16 vCPUs (AMD EPYC, Intel Xeon).", "HSE06 single point, 3 runs (168 atoms): 549 to 1,929 s each on 16 vCPUs (AMD EPYC, Intel Xeon)."]}